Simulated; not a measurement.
{"formula": "C6H9ClN2O6P2", "space_group": "P-1", "property": "band gap", "method": {"name": "HSE06, without phonons or spin–orbit coupling, but for the values that name the coupling", "program": "dft", "known_error": "In our tests on 150 semiconductors to which it gave 1 to 4 eV, HSE06 missed the measured gap by 0.3 eV on average, and was up to about 1 eV too narrow in ionic ones."}, "notes": ["Coordinates of k are in the reciprocal axes of the conventional cell."], "structure": {"cell": {"a": 7.573, "b": 8.508, "c": 8.99, "alpha": 110.61, "beta": 102.37, "gamma": 94.63}, "sites": [["C", "2i", 0.0546, 0.2838, 0.2515], ["C", "2i", 0.1962, 0.9753, 0.4501], ["C", "2i", 0.1935, 0.1284, 0.4228], ["C", "2i", 0.3175, 0.2711, 0.5433], ["C", "2i", 0.4139, 0.11, 0.7071], ["C", "2i", 0.427, 0.2613, 0.6831], ["H", "2i", 0.003, 0.0185, 0.2004], ["H", "2i", 0.0919, 0.3972, 0.366], ["H", "2i", 0.1852, 0.5099, 0.9547], ["H", "2i", 0.2331, 0.9842, 1.0153], ["H", "2i", 0.2867, 0.8639, 0.6173], ["H", "2i", 0.329, 0.3912, 0.5272], ["H", "2i", 0.4888, 0.0922, 0.8148], ["H", "2i", 0.5109, 0.3111, 0.2537], ["H", "2i", 0.4783, 0.628, 0.2261], ["P", "2i", 0.1858, 0.717, 0.8402], ["P", "2i", 0.2142, 0.309, 0.1299], ["O", "2i", 0.1693, 0.4516, 0.0755], ["O", "2i", 0.2057, 0.5456, 0.8561], ["O", "2i", 0.2082, 0.138, -0.0031], ["O", "2i", 0.2403, 0.8601, 0.0146], ["O", "2i", 0.2955, 0.7437, 0.7267], ["O", "2i", 0.4003, 0.3669, 0.2679], ["N", "2i", 0.0709, 0.1321, 0.2896], ["N", "2i", 0.3004, 0.9731, 0.5895], ["Cl", "2i", 0.0689, 0.7867, 0.3115]], "relaxed_in": "r²SCAN+rVV10", "starting_structure": "a measured one from the Crystallography Open Database"}, "values": {"band_gap_eV": 3.36, "gap_type": "indirect, but nearly direct", "valence_top_at": "zone-boundary point k = (0, 0.5, −0.5)", "conduction_bottom_at": "Γ", "least_direct_gap_eV": 3.38, "least_direct_gap_at": "zone-boundary point k = (0, 0.5, −0.5)", "band_gap_with_spin_orbit_eV": 3.36}, "ground_state": {"method": "r²SCAN+rVV10", "program": "dft", "energy_above_hull_meV_per_atom": 221, "band_gap_eV": 2.56, "magnetic_order": "none"}, "notes_on_the_results": {"notes": ["Spin–orbit coupling doesn't change the gap in r²SCAN on this structure, and so is taken not to change HSE06's."]}, "run_times": {"this_property": ["HSE06 single point with band energies (52 atoms, 3×3×3 k-mesh, bands at 7 k-points): 70 s on 32 vCPUs (Intel Xeon).", "r²SCAN single point, 2 runs (52 atoms): 14 s (3×3×3 k-mesh) and 32 s (96 k-points) on 16 vCPUs (Intel Xeon).", "r²SCAN single point with band energies, 2 runs (52 atoms, 3×3×3 k-mesh): 17 s (bands at 30 k-points) and 33 s (bands at 92 k-points) on 16 vCPUs (Intel Xeon).", "r²SCAN+SOC single point with band energies (52 atoms, 3×3×3 k-mesh, with a search for the band edges over many further k-points): 54 s on 16 vCPUs (Intel Xeon).", "Together these used 77 vCPU-minutes.", "Of these, the runs added for a study of the band edges with spin–orbit coupling (methods run: r²SCAN, r²SCAN+SOC) used 40 vCPU-minutes.", "A calculation may also rest on runs that weren't added for it."]}}